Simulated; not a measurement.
{"formula": "Mg2Pd2In", "space_group": "R-3m", "property": "optical response and colour of a metal", "method": {"name": "r²SCAN", "program": "dft", "known_error": "In our tests on 21 metals, its reflectance near 633 nm missed the measured one by 4 percentage points in the median, but by 19 to 28 in copper, TiN and AuAl₂, and in an earlier test by 38 in VN."}, "notes": ["The spectrum is that of independent particles, without local fields or spin–orbit coupling. The free electrons' damping isn't calculated, but taken as 0.1 eV. The transitions between bands are smeared by 0.1 eV, and their lifetimes, which would smooth peaks and dips, are left out.", "A reflectance is a flat surface's at normal incidence, and the colour is that of its mirror reflection in daylight. They and ε are means over polarisations. The film is free-standing and has that mean ε, and the sunlight is AM1.5G. The sphere is far smaller than the wavelength, and a value for a range is a mean over photon energy. The dip is the lowest clear local minimum from 390 to 750 nm, and its place is only rough.", "The lowest plasmon is taken as the first energy at which ε₁ rises through zero with an ε₂ under 2, or under 5 if that zero is sharp. The strongest peak of energy loss can lie far higher. Over 8 eV ε₁ often grazes zero, so the plasmon can be many eV wide, and another zero could have counted. Its energy hasn't been tested against measurement."], "structure": {"cell": {"a": 4.529, "c": 14.614}, "sites": [["Mg", "6c", 0, 0, 0.2142], ["Pd", "6c", 0, 0, 0.4031], ["In", "3a", 0, 0, 0]], "relaxed_in": "r²SCAN", "starting_structure": "a guess, made by putting other elements into a known structure and scaling its cell"}, "values": {"unscreened_plasma_energy_of_free_electrons_eV": 6.98, "least_unscreened_plasma_energy_over_polarisations_eV": 5.52, "polarisation_of_plasmon_and_onset": "across c", "lowest_plasmon_eV": 11.9, "interband_onset_eV": null, "reflectance_percent": {"450 nm": 38, "550 nm": 49, "633 nm": 70, "650 nm": 72}, "permittivity_at_633_nm": {"ε1": -8.6, "ε2": 6.4}, "dip_in_reflectance": {"wavelength_nm": 450, "reflectance_percent": 38}, "interband_ε2": {"0.5 eV": 19, "0.75 eV": 12, "1 eV": 13, "1.25 eV": 14, "1.5 eV": 10, "2 eV": 5.4, "3 eV": 9.6, "5 eV": 4.9}, "plasmonic_quality_−ε1/ε2_at_633_nm": 1.4, "colour_CIELAB": {"L*": 77, "a*": 13, "b*": 16, "C*": 20}, "sunlight_absorbed_by_an_opaque_piece_percent": 32, "daylight_through_a_10_nm_film_percent": 53, "width_of_hyperbolic_range_eV": 0.0, "absorption_of_a_small_sphere_in_water_um2_per_um3": {"400 to 700 nm": 28, "700 to 1350 nm": 4.2}, "mean_interband_ε2_from_800_to_2500_nm": 13}, "ground_state": {"method": "r²SCAN", "program": "dft", "energy_above_hull_meV_per_atom": 28, "magnetic_order": "none"}, "notes_on_the_results": {"notes": ["The free electrons' plasma energy is 6.98 eV (7.6 across c and 5.5 along c). The plasmon is given for light polarised across c, where the crystal conducts best. That polarisation's ε₁ first rises through zero at 2.70 eV, but with an ε₂ of 7.1 that is too damped to count as a plasmon. The lowest zero that is sharp, or has little loss, is the plasmon at 11.90 eV.", "Up to 8 eV, the mean ε₂ of the transitions between bands has a local peak of 11 at 3.4 eV. For light polarised across c, the ε₂ of the transitions between bands is already over 1 at 0.3 eV, the lowest energy that is looked at, so no onset is given. A clear window, in which it stays under 1 just above the plasmon, is looked for only where the plasmon lies under 5 eV.", "At 633 nm, by axis, ε is −10 + 5.5i across c and −5.8 + 8.0i along c. Depending on the polarisation, it reflects 76% across c and 58% along c, a contrast of 18 points.", "Between 0.5 and 5 eV, a small sphere of it in water absorbs with its most prominent peak at 2.26 eV, where its cross-section for each volume is 41 μm² per μm³ and ε is −4.1 + 4.8i for the polarisation that absorbs most. By 5 eV that cross-section has risen further, to 101. The sphere's plasmon needs ε₁ near −3.5 and a small ε₂.", "From 2.23 eV to 2.69 eV, ε₁ is negative for one polarisation and positive for another, and that is the widest of several such stretches. But to count as hyperbolic it has to be larger in size than ε₂ in both, and no such range is 0.05 eV wide. Within that stretch it comes nearest at 2.40 eV, where ε is −2.1 + 5.6i across c and 2.8 + 8.7i along c.", "The remaining notes are on the crystal's structure and ground state.", "The crystal's relaxation began in space group C2/c with 10 atoms in the primitive cell, and ended within 0.03 Å of the higher symmetry of space group R-3m."]}, "run_times": {"this_property": ["r²SCAN single point with independent-particle optics (5 atoms, 700 k-points, 175-point k-mesh for the optics, 73 bands, k·p interpolation between the k-points): 50 s on 4 vCPUs (Intel Xeon)."]}}